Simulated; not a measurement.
{"formula": "TlRaIO6", "space_group": "P312", "property": "spin–orbit splittings at the band edges", "method": {"name": "r²SCAN with spin–orbit coupling", "program": "dft", "known_error": "In our tests on 11 semiconductors with no atom heavier than tellurium, r²SCAN's split-off energies were typically 5% under the measured ones (in Carrier and Wei, arXiv:cond-mat/0403409), while its gaps are usually too narrow, and its spin splittings have had only one test against measurement (Sakano et al., arXiv:1205.3005)."}, "notes": ["The bands, and so the gap, were made self-consistent with spin–orbit coupling, with no atom moved.", "Coordinates of k are in the reciprocal axes of the conventional cell.", "The remaining notes are on the crystal's structure and ground state.", "Nearly all the compounds of Ra from which the hull is built are copies of like elements' compounds, so a missing competing phase is likelier than usual.", "The gap in r²SCAN is typically 20 to 30% too narrow, by our tests."], "structure": {"cell": {"a": 5.593, "c": 5.794}, "sites": [["Tl", "1a", 0, 0, 0], ["Ra", "1d", "1/3", "2/3", 0.5], ["I", "1e", "2/3", "1/3", 0], ["O", "6l", 0.3819, 0.0691, 0.8091]], "relaxed_in": "r²SCAN", "starting_structure": "a guess, made by putting other elements into another crystal's structure, with its cell estimated from like compounds, by learned potentials and a fit to DFT's volumes"}, "values": {"r²SCAN_gap_without_the_coupling_eV": 2.1, "r²SCAN_gap_with_the_coupling_eV": 2.06, "valence_top_at": "near k = (0.2, −0.09, 0.05)", "conduction_bottom_at": "Γ", "valence_spin_splitting_meV": 51, "conduction_spin_splitting_meV": 0, "conduction_spin_splitting_coefficient_α_eV_Å": "under 0.05"}, "ground_state": {"method": "r²SCAN", "program": "dft", "energy_above_hull_meV_per_atom": 0, "magnetic_order": "none"}, "notes_on_the_results": {"notes": ["Without the coupling, neither edge is a threefold level that lies clear of the other bands, so no split-off energy is given.", "Spins at the valence edge: the band's two branches lie 51 meV apart. The edge is a valley away from the k-points at which time reversal makes them meet, so it has no linear coefficient. Of such points the band comes nearest to the edge at Γ, 47 meV lower, near which its branches part by 2αk, with α of 0.12 eV Å along [0 0 1] and next to nothing across it.", "Spins at the conduction edge: the band's two branches lie within 1 meV of each other. Near Γ they have no splitting that is linear in k, or one with a coefficient under 0.05 eV Å. The fit gives about 0.013, which is too small to be resolved here."]}, "run_times": {"this_property": ["r²SCAN+SOC single point with band energies (9 atoms, 4×4×4 k-mesh, with a search for the band edges over many further k-points): 79 s on 16 vCPUs (Intel Xeon)."]}}